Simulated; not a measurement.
{"film": "amorphous In–Zn oxide (In:Zn = 1:3)", "defect": "one H in an oxygen vacancy", "method": "Plane-wave PAW DFT in VASP 6.6.1, with the potentials In_d, Ga_d_GW, Zn, O and H, at 450 eV, in a periodic amorphous cell of about 72 metal atoms, made self-consistent at the one k-point (¼, ¼, ¼). Each run begins with a rough one in PBEsol, which in a charged cell gives a BRMIX warning, as it starts from neutral atoms. Every run is a single point at a structure that r²SCAN relaxed in our DFT code, in a cell that a learned potential had quenched. A defect's structure is a minimum from a search about one site. It needn't be the lowest there, nor its charge the stable one. The cell has one defect for about 100 O, and a uniform background cancels any charge. Its O are matched to the perfect film's by the least movement, which also names any vacant site, and a distance from the defect is from the nearest of that site and its H. r²SCAN and LAK are meta-GGAs, and HSE06 is a screened hybrid. A quadrupole coupling, as NMR sees it, is C_Q = eQV_zz/h, where V_zz is the largest principal value in size of the electric field gradient at the nucleus, with the atoms at rest and no spin. η is that tensor's asymmetry, from 0 to 1, and near 1 the sign of C_Q means little. Q is 2.85783 for ²H, −25.58 for ¹⁷O, 772 for ¹¹⁵In, 107 for ⁷¹Ga and 122 for ⁶⁷Zn, in mb (Pyykkö, Mol. Phys. 116, 1328, 2018), the last good to 8%. The cores are frozen, so their polarisation is left out. The atoms described are any H, any hydroxyl's O, the nearest metal to any H on metal and, where electrons are trapped, the nearby metal or pair of metals whose spheres gain most s electrons in r²SCAN. Beside an H, those must also match the metals that hold the electrons in our DFT code. If that leaves no O or no metal, the most changed one is added, which is that within 4 Å whose 1s level the defect moves most, up or down. In, Ga and Zn count as bonded to O within 2.65, 2.35 and 2.5 Å, and to H within 2.45, 2.2 and 2.25, and H to O within 1.3.", "film's_making": "The film is modelled by 7 cubic, periodic and stoichiometric cells of 153 atoms, with no surface and no hydrogen of their own. A learned potential cooled each from a melt, at 30 K/ps from 1,900 to 700 K, at no pressure. Most compositions were cooled more slowly, but those like this one then tend to crystallise. 3 more of this film's cells were dropped for beginning to crystallise. r²SCAN relaxed the cells to zero pressure, though a cube keeps a shear stress of about 1 GPa, and aged them: it put a vacancy (neutral, and +2) or a proton at each O, or a hydride beside each metal atom, relaxed, undid that and relaxed again, and kept any form that was over 0.04 eV lower with no O–O or metal–metal bond. A wider search can still find lower ones. A sputtered or ALD film isn't made so, and its structure may differ.", "known_errors": "Against PySCF's r²SCAN with all electrons in 11 small molecules, the gradients at In, Ga and Zn were on average 10 to 12% too small with the usual potentials, and 2 to 4% with semicore ones, which free the next s and p shells. With either they were about 4% too small at O, and 3% too large at H. In four cells of amorphous InGaZnO₄, semicore potentials raised In's by 10%, Ga's by 9% and Zn's by 4%. No value here is corrected for that. In five defects' cells with the usual potentials, a cutoff of 600 eV or four k-points moved an element's in r²SCAN by under 1% on average. No larger cell was tried, and no second code has repeated a film.", "lab_check": "Against seven measured couplings of Zn, Ga and O in crystalline oxides and hydroxides, r²SCAN's median miss was 20%, which misses our bar of 15%, LAK's 20% and HSE06's 18%. r²SCAN's were 20 to 26% too small at three Ga, 43% at the one Zn, and up to 17% too large at three O. With semicore potentials, which we tried afterwards, its median miss was 18%. We found none at In or H, or in a film.", "series": "Quadrupole couplings: single H atoms in oxygen vacancies in amorphous In–Zn oxide (In:Zn = 1:3)", "cell": {"name": "cell 5, site 138, from a later search", "atoms_with_no_defect": "In18 Zn54 O81", "side_Å": 12.4, "film's_density_g/cm³": 6.03}, "charge": "−1", "hydrogen_is": "H on metal", "metals_about_the_vacant_site_in_the_perfect_film": "In3Zn", "atoms_within_4_Å_of_the_defect_or_described_below,_by_their_numbers_in_this_cell,_xyz_in_Å": "the vacant site: 0.72 1.34 -0.93; H 152: 0.00 0.00 0.00; In 1: -0.76 1.04 -1.53; Zn 55: 1.59 -0.36 0.35; In 10: 1.70 2.00 -2.57; O 147: 1.76 1.64 0.89; O 116: -0.76 -2.23 0.50; O 101: 1.01 -1.21 -2.19; In 12: 0.60 3.36 0.86; Zn 31: -0.59 -1.38 2.31; O 139: -2.65 0.31 -0.69; O 148: 1.27 -0.81 2.36; Zn 69: 0.16 -2.64 -1.27; Zn 34: -2.55 -1.51 0.18; O 91: -1.33 2.40 1.19; O 142: 3.37 2.97 -1.65; O 73: 0.50 3.60 -3.37; Zn 57: -2.95 1.09 1.19; O 74: 3.39 0.53 -2.91; Zn 64: 1.71 1.05 2.82; O 123: -1.44 -0.11 -3.22; O 85: 3.27 -1.19 -0.23; O 109: -2.25 2.87 -1.96; In 6: 3.66 2.56 0.75; O 104: -0.41 4.70 -0.32; In 16: 0.46 -0.72 -4.17; O 105: -3.29 -0.81 1.90; O 77: 2.57 4.40 0.68; O 106: 1.30 1.17 -4.81; Zn 70: -2.40 -1.72 -2.69; In 8: 3.07 -1.49 -2.49", "about_this_form": ["A wider search in r²SCAN has since found a lower form at this site and charge.", "In r²SCAN this form's highest filled level lies over the conduction edge or within 0.3 eV of it, so in a larger cell the band may take its electrons.", "Its H is bonded as at charge +1, and metals nearby trap the two further electrons. Except in Ga-rich films with no In, such forms nearly always lie over their site's form at +1 in HSE06, even with the Fermi level at the conduction edge."], "nuclei": [{"nucleus": "²H of atom 152", "is": "an H on metal", "neighbours_(and_how_many_O_each_metal_has)": "Zn at 1.67 Å (3 O), In at 2.00 Å (3 O); nearest O at 2.41 and 2.56 Å", "C_Q_MHz": {"r²SCAN": 0.056, "LAK": 0.057, "HSE06": 0.058}, "η": {"r²SCAN": 0.31, "LAK": 0.31, "HSE06": 0.31}}, {"nucleus": "¹⁷O of atom 73", "is": "the most changed O within 4 Å", "neighbours_(and_how_many_O_each_metal_has)": "Zn at 1.91 Å (4 O), Zn at 1.93 Å (4 O), In at 2.15 Å (4 O)", "from_the_defect_Å": 3.33, "in_the_perfect_film": "Zn at 1.94 Å (4 O), Zn at 1.99 Å (4 O), In at 2.22 Å (5 O), In at 2.24 Å (5 O)", "moved_from_there_Å": 0.9, "in_the_perfect_film_in_r²SCAN": {"C_Q_MHz": -2.71, "η": 0.69}, "C_Q_MHz": {"r²SCAN": 4.5, "LAK": 4.34, "HSE06": 4.88}, "η": {"r²SCAN": 0.71, "LAK": 0.67, "HSE06": 0.69}}, {"nucleus": "⁶⁷Zn of atom 55", "is": "the nearest metal to an H on metal", "neighbours": "O at 1.96, 2.07 and 2.09 Å; H at 1.67 Å; nearest metal Zn at 2.84 Å", "from_the_defect_Å": 1.67, "in_the_perfect_film": "O at 1.95, 1.98, 2.15 and 2.18 Å; nearest metal Zn at 2.98 Å", "moved_from_there_Å": 0.28, "in_the_perfect_film_in_r²SCAN": {"C_Q_MHz": -24.6, "η": 0.75}, "C_Q_MHz": {"r²SCAN": -25.0, "LAK": -25.6, "HSE06": -25.9}, "η": {"r²SCAN": 0.33, "LAK": 0.34, "HSE06": 0.33}}, {"nucleus": "¹¹⁵In of atom 1", "is": "a metal with a share of the trapped electrons", "neighbours": "O at 2.16, 2.19 and 2.40 Å; H at 2.00 Å; nearest metal In at 2.84 Å", "from_the_defect_Å": 1.63, "in_the_perfect_film": "O at 2.08, 2.08, 2.14, 2.17 and 2.24 Å; nearest metal In at 3.06 Å", "moved_from_there_Å": 0.62, "s_electrons_gained_in_r²SCAN": 0.12, "in_the_perfect_film_in_r²SCAN": {"C_Q_MHz": -135, "η": 0.95}, "C_Q_MHz": {"r²SCAN": -274, "LAK": -290, "HSE06": -300}, "η": {"r²SCAN": 0.89, "LAK": 0.83, "HSE06": 0.82}}, {"nucleus": "¹¹⁵In of atom 10", "is": "a metal with a share of the trapped electrons", "neighbours": "O at 2.14, 2.15, 2.26 and 2.42 Å; nearest metal In at 2.84 Å", "from_the_defect_Å": 2.02, "in_the_perfect_film": "O at 2.08, 2.11, 2.13, 2.19 and 2.22 Å; nearest metal In at 3.06 Å", "moved_from_there_Å": 0.34, "s_electrons_gained_in_r²SCAN": 0.11, "in_the_perfect_film_in_r²SCAN": {"C_Q_MHz": -154, "η": 0.32}, "C_Q_MHz": {"r²SCAN": 221, "LAK": 222, "HSE06": 233}, "η": {"r²SCAN": 0.93, "LAK": 0.91, "HSE06": 0.88}}], "other_atoms_within_4_Å": {"columns": "the atom (and its neighbours), its distance from the defect in Å, C_Q in MHz in the perfect film in r²SCAN, the same here in r²SCAN, LAK and HSE06, and η here in r²SCAN", "rows": ["O 147 (In2Zn2) 2.12 1.97 -2.36 2.30 -2.45 0.97", "O 116 (InZn3) 2.41 2.48 3.40 3.31 3.44 0.38", "O 101 (In2Zn) 2.70 -3.05 2.93 -2.80 3.14 0.97", "In 12 (5 O, was 6 O) 2.70 -348 -245 -243 -260 0.66", "Zn 31 (4 O) 2.75 32.9 31.9 32.6 32.2 0.27", "O 139 (In2Zn2) 2.75 2.49 -2.09 -1.96 -2.22 0.79", "O 148 (Zn4) 2.80 -2.72 2.78 2.58 2.92 0.31", "Zn 69 (4 O) 2.93 -22.3 -22.7 -23.1 -23.7 0.85", "Zn 34 (4 O) 2.97 17.2 18.5 18.8 18.9 0.27", "O 91 (In2Zn2) 2.99 2.43 2.73 2.58 2.75 0.25", "O 142 (In3Zn, was In2Zn2) 3.19 -2.71 2.37 2.16 2.50 0.54", "Zn 57 (5 O) 3.37 19.0 22.0 22.6 22.2 0.29", "O 74 (In3) 3.41 4.33 4.56 4.20 4.88 0.23", "Zn 64 (4 O) 3.46 29.0 25.4 25.9 25.8 0.34", "O 123 (In2Zn2) 3.47 -2.11 1.61 1.46 1.66 0.87", "O 85 (InZn3) 3.48 2.81 3.88 3.71 4.01 0.59", "O 109 (In3Zn) 3.50 -2.05 -1.89 -1.80 -2.06 0.51", "In 6 (6 O, was 5 O) 3.59 177 -221 -219 -232 0.99", "O 104 (In2Zn) 3.59 4.67 4.87 4.50 5.13 0.19", "In 16 (5 O) 3.85 294 224 221 235 0.85", "O 105 (Zn4) 3.88 -2.76 -2.65 -2.54 -2.72 0.65", "O 77 (In2Zn2) 3.92 -1.56 -1.59 -1.49 -1.71 0.89", "O 106 (In2Zn2) 3.93 2.38 2.89 2.74 3.00 0.74", "Zn 70 (4 O) 3.99 19.9 20.2 20.6 20.6 0.54", "In 8 (6 O) 3.99 -218 -195 -197 -206 0.62"]}, "run_times": ["r²SCAN ground state, with core levels and field gradients, in VASP, 2 runs (153 atoms): 439 to 571 s each on 16 vCPUs (AMD EPYC, Intel Xeon).", "LAK ground state, with core levels and field gradients, in VASP (153 atoms): 390 s on 16 vCPUs (Intel Xeon).", "HSE06 ground state, with core levels and field gradients, in VASP (153 atoms): 2,482 s on 16 vCPUs (AMD EPYC)."]}